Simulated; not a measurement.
{"material": "amorphous Sn₃₈Ga₃₂In₃₀ oxide", "family": "amorphous oxide semiconductors", "design": {"base": "Sn", "second": "In", "second_percent": 30, "third": "Ga", "third_percent": 32, "fourth": null, "fourth_percent": 0}, "nominal_atomic_percent": {"Ga": 11.9, "In": 11.15, "O": 62.83, "Sn": 14.13}, "method": "One cell of this glass, which learned potentials quenched from the melt and DFT then relaxed. One cell's values scatter about the glass's. Springs kept the hot anions from pairing. So fast a quench leaves more disorder than a real glass has, and the composition may really crystallise or unmix. VASP then calculated the cells in r²SCAN+rVV10 at one k-point, without spin. A cell counts as relaxed if no force is over 0.15 eV/Å. A learned potential proposes how the ions follow a strain or a field, and directions in which it slides are pinned. That can leave one cell's modulus a fifth too high. The moduli are Voigt's averages, an upper bound. Neighbours are counted within 1.32 times the cation's usual distance to its three nearest anions, and their means are over the cations. The mean bond length averages each kind of bond's median. The formation energy is from the elements' crystals and molecules, whose runs had their own cutoff and k-meshes, with no correction. The electrons' responses are plain r²SCAN's. ε∞ is from our DFT code, by perturbation theory on a 3×3×3 mesh, with the cells as VASP had relaxed them. The ions' part of κ is VASP's, with Born charges from a finite field at one k-point. The spectrum is VASP's, of independent electrons on a 3×3×3 mesh, with the empty bands raised by HSE06's shift. Tauc's line is fitted where α is 30,000 to 200,000 per cm, and no gap is given where it ends well below the cells' lowest transitions. The index is at 633 nm, from our DFT code's ε∞, with that spectrum's dispersion.", "check_against_measurements": {"summary": "Against measurements on dense films and bulk glasses of oxides and oxynitrides, this method's mean error, and its root-mean-square error in a change, were: density 1% low and 5% (45 cases); Young's modulus 18% low and 21% (29 cases); index 1% high and 3% (34 cases); dielectric constant κ 3% low and 37% (76 cases); Tauc gap 13% low and 23% (31 cases, and 1 with no value). Over amorphous materials of all sorts, they were 1% high and 2% for 50 bond lengths, and 1% high and 13% for 53 coordination numbers. No formation energy or thermal conductivity was compared. Those cases had ε∞ from VASP's finite field at one k-point, so the index and κ with our DFT code's ε∞ haven't been compared with measurements.", "properties": {"density": {"bar": "met", "least_change_taken_as_resolved": "12%"}, "Young's modulus": {"bar": "missed, with an error in a change of 21% (23% among films), against a bar of 11% and 64% for predicting no change", "least_change_taken_as_resolved": "26%"}, "refractive index": {"bar": "missed, with an error in a change of 4.1% among films, against a bar of 3.5% and 19% for predicting no change", "least_change_taken_as_resolved": "7%"}, "dielectric constant κ": {"bar": "missed, with an error in a change of 37% (45% among films), against a bar of 15% and 90% for predicting no change", "least_change_taken_as_resolved": "57%"}, "mean bond length": {"bar": "missed, with an error in a change of 2.7% among films, against a bar of 2% and 22% for predicting no change", "least_change_taken_as_resolved": "4%"}, "mean coordination number": {"bar": "missed, with an error in a change of 13% (15% among films), against a bar of 10% and 69% for predicting no change", "least_change_taken_as_resolved": "17%"}}}, "atoms_in_the_cell": {"Ga": 11, "In": 11, "O": 61, "Sn": 14}, "density_g_per_cm3": 6.487, "youngs_modulus_gpa": 138.626, "mean_coordination": 5.583, "mean_bond_length_angstrom": 2.06, "formation_energy_ev_per_atom": -1.874, "static_dielectric_constant": 14.296, "refractive_index": 2.086, "bulk_modulus_gpa": 128.517, "shear_modulus_gpa": 52.501, "electronic_dielectric_constant": 4.168, "hse06_gap_between_levels_at_gamma_ev": 2.72, "failures": [], "structure_from_the_learned_potential": {"cubic_cell_side_angstrom": 10.62, "positions_angstrom": {"Ga": [[3.747, 9.053, 2.777], [8.015, 7.502, 9.962], [1.781, 5.358, 4.029], [6.357, 4.873, 0.268], [6.363, 9.917, 0.842], [9.003, 5.865, 5.301], [4.095, 7.442, 10.544], [8.45, 5.656, 2.285], [8.445, 8.844, 6.059], [6.312, 2.019, 8.553], [5.617, 9.241, 8.437]], "In": [[7.453, 3.229, 5.223], [1.861, 0.098, 7.3], [9.502, 5.043, 8.336], [2.315, 5.336, 8.42], [0.854, 8.282, 10.005], [4.041, 8.025, 6.129], [5.686, 2.454, 2.263], [10.585, 2.69, 6.275], [6.943, 7.967, 3.813], [5.655, 0.517, 5.458], [8.207, 0.352, 3.198]], "O": [[7.938, 6.063, 0.509], [1.333, 7.091, 4.358], [6.662, 6.239, 2.726], [5.405, 0.496, 9.155], [0.586, 7.471, 1.41], [6.614, 8.763, 10.02], [7.305, 3.623, 1.297], [3.952, 2.011, 5.595], [5.61, 3.992, 3.949], [2.155, 4.962, 2.221], [6.272, 4.832, 6.232], [6.394, 2.087, 6.716], [0.094, 6.205, 9.559], [0.704, 4.064, 4.665], [7.981, 9.555, 7.647], [1.825, 9.991, 0.21], [2.444, 6.852, 7.047], [4.548, 10.036, 1.297], [8.599, 4.563, 3.927], [9.366, 8.773, 10.049], [7.829, 6.318, 8.513], [4.892, 9.842, 6.83], [4.769, 7.726, 4.163], [3.599, 2.421, 2.899], [1.897, 9.647, 2.939], [9.197, 7.025, 3.427], [1.413, 1.289, 5.709], [7.719, 7.185, 5.629], [4.094, 4.561, 7.617], [0.902, 3.798, 7.871], [3.503, 5.311, 4.655], [1.538, 2.039, 0.69], [8.958, 4.14, 6.522], [7.021, 1.002, 1.151], [4.035, 7.391, 1.803], [3.963, 8.972, 9.46], [9.725, 3.483, 9.881], [10.109, 4.681, 1.854], [5.418, 7.457, 7.576], [10.142, 8.949, 5.259], [10.524, 1.22, 7.901], [9.242, 2.018, 4.738], [7.966, 1.377, 9.136], [5.3, 6.134, 9.959], [0.523, 9.158, 8.059], [4.761, 4.532, 1.433], [2.321, 9.245, 5.926], [2.506, 1.277, 8.851], [9.351, 1.868, 2.026], [1.009, 1.672, 3.135], [10.111, 0.812, 10.445], [7.385, 9.83, 4.886], [7.237, 9.252, 2.27], [1.999, 4.185, 10.245], [9.901, 9.912, 2.463], [4.172, 10.423, 4.029], [2.429, 6.761, 10.116], [10.216, 6.385, 6.623], [6.444, 3.824, 9.21], [6.672, 1.612, 3.911], [4.368, 2.091, 0.37]], "Sn": [[0.81, 2.404, 9.431], [5.953, 5.588, 8.054], [0.173, 8.304, 3.23], [3.657, 0.289, 10.261], [0.894, 5.617, 0.71], [0.675, 0.404, 1.555], [2.675, 1.143, 4.184], [10.153, 3.172, 3.287], [3.04, 3.333, 1.2], [4.545, 3.88, 5.735], [4.781, 5.793, 3.071], [8.447, 2.252, 0.272], [9.315, 10.424, 8.821], [0.88, 7.877, 6.347]]}}, "structure_relaxed_by_dft": {"cubic_cell_side_angstrom": 10.611, "positions_angstrom": {"Ga": [[3.755, 9.039, 2.761], [8.04, 7.494, 9.941], [1.785, 5.352, 4.052], [6.335, 4.884, 0.276], [6.365, 9.908, 0.826], [8.978, 5.828, 5.342], [4.086, 7.445, 10.526], [8.438, 5.655, 2.283], [8.448, 8.83, 6.066], [6.288, 2.03, 8.544], [5.616, 9.229, 8.425]], "In": [[7.451, 3.222, 5.202], [1.892, 0.09, 7.284], [9.521, 5.042, 8.34], [2.384, 5.309, 8.424], [0.849, 8.295, 10.008], [4.049, 8.001, 6.119], [5.679, 2.432, 2.255], [10.585, 2.679, 6.265], [6.953, 7.957, 3.81], [5.645, 0.504, 5.437], [8.204, 0.351, 3.201]], "O": [[7.909, 6.068, 0.511], [1.343, 7.097, 4.361], [6.652, 6.223, 2.731], [5.405, 0.491, 9.148], [0.639, 7.491, 1.443], [6.598, 8.726, 10.013], [7.291, 3.627, 1.308], [3.898, 1.98, 5.574], [5.596, 3.958, 3.939], [2.147, 4.941, 2.24], [6.274, 4.852, 6.196], [6.308, 2.137, 6.691], [0.004, 6.246, 9.63], [0.683, 4.069, 4.686], [7.975, 9.549, 7.655], [1.825, 10.0, 0.225], [2.455, 6.815, 7.038], [4.545, 10.036, 1.283], [8.594, 4.563, 3.924], [9.356, 8.804, 10.06], [7.841, 6.315, 8.488], [4.89, 9.832, 6.818], [4.775, 7.688, 4.162], [3.597, 2.348, 2.867], [1.907, 9.699, 2.962], [9.179, 7.045, 3.406], [1.376, 1.235, 5.679], [7.714, 7.172, 5.636], [4.128, 4.509, 7.623], [0.915, 3.809, 7.862], [3.506, 5.272, 4.683], [1.55, 2.044, 0.674], [8.942, 4.126, 6.531], [7.01, 1.011, 1.13], [4.014, 7.379, 1.798], [3.936, 8.976, 9.433], [9.723, 3.487, 9.873], [10.104, 4.687, 1.852], [5.414, 7.444, 7.574], [10.148, 8.94, 5.259], [10.516, 1.231, 7.888], [9.234, 2.012, 4.728], [7.955, 1.383, 9.113], [5.262, 6.114, 9.929], [0.526, 9.157, 8.05], [4.739, 4.538, 1.441], [2.335, 9.222, 5.919], [2.506, 1.286, 8.831], [9.337, 1.879, 2.014], [1.013, 1.714, 3.114], [10.102, 0.826, 10.435], [7.389, 9.822, 4.892], [7.226, 9.253, 2.273], [2.001, 4.197, 10.244], [9.898, 9.919, 2.47], [4.194, 10.385, 4.023], [2.408, 6.76, 10.093], [10.217, 6.379, 6.637], [6.462, 3.826, 9.207], [6.671, 1.602, 3.906], [4.364, 2.115, 0.331]], "Sn": [[0.812, 2.411, 9.417], [5.974, 5.582, 8.032], [0.17, 8.31, 3.243], [3.651, 0.302, 10.247], [0.901, 5.633, 0.724], [0.662, 0.432, 1.551], [2.652, 1.079, 4.159], [10.145, 3.179, 3.279], [3.038, 3.332, 1.208], [4.564, 3.824, 5.745], [4.775, 5.777, 3.093], [8.426, 2.271, 0.262], [9.314, 10.432, 8.809], [0.895, 7.863, 6.355]]}}, "run_times": ["melt and quench on the learned potential PET-MAD-S 1.6, 6 runs (97 to 102 atoms): 6,411 to 10,142 s each on 4 vCPUs (AMD EPYC).", "r²SCAN response to a field in our DFT code, 4 runs (97 to 102 atoms): 24 to 35 s each on one H100."]}